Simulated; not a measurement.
{"formula": "Ca2OClF", "space_group": "C2/m", "property": "electric field gradients and quadrupole couplings", "method": {"name": "r²SCAN", "program": "dft", "known_error": "In our tests on 74 crystals, 83 quadrupole couplings of various elements lay typically 10% from the measured ones, and within 25% four times in five, though small ones can be far off."}, "notes": ["The gradients are for atoms at rest. Vzz is the tensor's principal value of largest size. A coupling is the size of eQVzz/h, for the isotope's tabulated quadrupole moment Q (Stone, IAEA, INDC(NDS)-0833, 2021). A site's number counts its element's sites in the structure's order.", "The remaining notes are on the crystal's structure and ground state.", "The gap in r²SCAN is typically 20 to 30% too narrow, by our tests."], "structure": {"cell": {"a": 13.116, "b": 3.865, "c": 9.408, "beta": 128.79}, "sites": [["Ca", "4i", 0.069, 0, 0.3128], ["Ca", "4i", 0.3182, 0, 0.9368], ["O", "4i", 0.1339, 0, 0.9101], ["Cl", "4i", 0.3259, 0, 0.3995], ["F", "4i", 0.4288, 0, 0.8121]], "relaxed_in": "r²SCAN", "starting_structure": "a calculated one from the Alexandria database"}, "values": {"sites": {"Ca1": {"Vzz_1e21_V_per_m2": 4.39, "asymmetry": 0.8, "isotope": "43Ca", "quadrupole_coupling_size_MHz": 4.33, "highest_NQR_line_MHz": 0.866}, "Ca2": {"Vzz_1e21_V_per_m2": 4.32, "asymmetry": 0.04, "isotope": "43Ca", "quadrupole_coupling_size_MHz": 4.26, "highest_NQR_line_MHz": 0.912}, "O": {"Vzz_1e21_V_per_m2": 1.85, "asymmetry": 0.79, "isotope": "17O", "quadrupole_coupling_size_MHz": 1.15, "highest_NQR_line_MHz": 0.314}, "Cl": {"Vzz_1e21_V_per_m2": -1.51, "asymmetry": 0.25, "Vzz_axis": "at 79° to its shortest bond (to Ca)", "isotope": "35Cl", "quadrupole_coupling_size_MHz": 2.98, "highest_NQR_line_MHz": 1.51}, "F": {"Vzz_1e21_V_per_m2": -1.7, "asymmetry": 0.32}}}, "ground_state": {"method": "r²SCAN", "program": "dft", "energy_above_hull_meV_per_atom": 67, "magnetic_order": "none"}, "notes_on_the_results": {"notes": ["By Löwdin's projections, Cl's p orbital along the axis of Vzz holds 1.87 electrons, and the two across it 1.84 each on average. These counts move charge from anions to cations, so they compare only between sites with like neighbours, and to about 0.03 electron. In our tests an imbalance of under 0.2 electron followed the gradient poorly."]}, "run_times": {"this_property": ["r²SCAN single point with electric field gradients (10 atoms, 225 k-points): 16 s on 4 vCPUs (Intel Xeon).", "r²SCAN single point (10 atoms, 225 k-points): 20 s on 4 vCPUs (Intel Xeon).", "Together these used 2.4 vCPU-minutes."]}}